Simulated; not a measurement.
{"material": "amorphous SiO₂/largely crystalline HfO₂ with an oxide layer of 75% Y and 25% Nb", "family": "dipole layers between amorphous silica and largely crystalline hafnia", "design": {"dopant": "Nb", "codopant": "Y", "share": 75}, "added_cations_1e14_per_cm2": {"Nb": 1.81, "Y": 5.44}, "method": "Learned potentials made this structure. NEP89 quenched the two films, and PET-MAD relaxed them, and then, with every mass set to 25 u, melted the middle of the stack at 5000 K, held it at 3200 K for 4.5 ps, cooled it to 1400 K in 9 ps and then to 100 K, and relaxed it. r²SCAN at 500 eV (PAW, Γ point, dipole correction) then relaxed it for up to 12 steps, towards 0.12 eV/Å. Atoms tagged 0 stayed where the potentials put them, and those tagged 2 moved as one body. The undoped stacks' and crystalline oxides' values were calculated beforehand in the DFT code, with the same PAW files. A threshold shift is the vacuum step of a blank, which is the same stack with a layer of HfO₂, less this stack's.", "check_against_measurements": "This method missed its check: for six elements, differences between mean shifts were 0.32 V off, where 0.25 was allowed and predicting no change gives 0.44. That supports a large change's direction, and not its size. The other quantities are unchecked. No measured shift was compared for Nb. Measured with Y alone, in other stacks: −0.14 V for 0.1 nm of its oxide, and −0.22 V for 0.7 nm (Zheng et al., IEEE Transactions on Electron Devices, 2022).", "limits": "There is no silicon channel, gate metal or fixed charge, and the layer was put at the interface by hand. The potentials have no explicit long-range electrostatics. PET-MAD's energies favour large dipoles more than r²SCAN's do, so it probably exaggerates differences between layers. The slab's free faces can set its gap. The melt's height is fixed by an assumed volume for each oxide, which the added thickness mostly repeats.", "note": "This is one small glass. Its step scatters from glass to glass by 0.6 to 1.2 V, depending on the layer, so only the mean of many is a prediction. A state's shares are as the DFT code divides it among the atoms, and another division would give other shares.", "zero_of_the_shifts": "The blank only adds HfO₂ to HfO₂, which should shift nothing, yet its vacuum step lies 0.26 ± 0.05 V from that of the stack with no layer, for an unknown cause. So the zero of these shifts is unsure by about that much, and those from the blank were mostly more negative than the measured ones.", "threshold_shift_of_all_cells_V": {"mean": -0.374, "standard_error": 0.071, "cells": 128, "mean_from_the_stack_with_no_layer": -0.109}, "r2SCAN": {"vacuum_step_hafnia_less_silica_eV": -0.511, "slab_gap_eV": 3.627, "highest_filled_state_shares": {"O": 0.96, "Si": 0.0, "Hf": 0.04, "Y": 0.0, "Nb": 0.0}, "lowest_empty_state_shares": {"O": 0.33, "Si": 0.0, "Hf": 0.06, "Y": 0.03, "Nb": 0.58}, "threshold_shift_V": -0.912, "largest_force_left_eV_per_angstrom": 0.189, "dopants": {"Nb": {"effective_coordination_number": 4.12, "oxygen_bond_angstrom": 1.902, "share_of_its_oxygens_on_Si": 0.0, "share_of_its_oxygens_on_Hf": 0.56}, "Y": {"effective_coordination_number": 5.41, "oxygen_bond_angstrom": 2.267, "share_of_its_oxygens_on_Si": 0.27, "share_of_its_oxygens_on_Hf": 0.67}}, "Si_O_Si_bridges": 44, "oxygens_on_one_Si": 8, "O_O_bonds": 0}, "structure_from_the_learned_potentials": {"cell_angstrom": [10.5, 10.5, 29.0], "elements": "O O Si O O O O O O Si Si O Si Si Si O O O Si O O O Si O O O Si Si O O Si O O O Si O Si O O Si O O O O O Si O Si O Si Si O O Si Si Si O O O O O Si O O O O Si Si O O O O Hf Hf O Hf O O Hf O Hf O O Hf Hf O Hf O Hf O O O O O O Hf O O O O O Hf O Hf O O Hf Hf O O Hf O O O O O O O O O Hf O O O O Hf O O Hf Hf Hf O O Hf O Hf Hf O O O O O Hf O Y O O Nb Nb O O O Y Y O O O Y O O O O O Y O Y", "tags": "1000010001111101010001000001111010010001110111011001110010010001001010101112121211112221212222111111221111212121222121221211221211112222222211221111111111111111111111", "positions_angstrom": [[5.373, 4.192, 9.996], [2.27, 1.735, 8.21], [4.449, 5.534, 6.012], [8.019, 7.15, 5.02], [8.524, 3.012, 6.244], [9.48, 5.671, 10.447], [5.318, 6.712, 5.271], [0.569, 9.319, 8.46], [6.514, 10.289, 7.51], [2.735, 0.704, 9.416], [3.098, 0.222, 14.024], [5.684, 8.632, 9.448], [0.064, 3.012, 12.512], [0.801, 0.066, 11.919], [6.81, 8.898, 8.327], [8.84, 1.482, 15.502], [5.598, 1.404, 5.647], [8.332, 9.022, 8.977], [6.651, 0.181, 5.912], [6.735, 7.722, 7.218], [9.37, 0.597, 7.663], [4.159, 0.908, 12.983], [8.494, 4.187, 7.357], [1.124, 5.967, 8.135], [9.398, 8.479, 6.711], [2.342, 7.92, 6.989], [1.857, 1.486, 6.622], [9.372, 4.094, 10.002], [4.103, 1.009, 10.205], [10.294, 8.596, 15.854], [6.438, 3.596, 11.099], [7.057, 4.287, 8.057], [3.552, 5.512, 12.297], [2.818, 5.676, 5.918], [5.484, 4.293, 8.402], [3.525, 3.002, 11.638], [4.62, 2.615, 6.145], [8.17, 0.663, 5.475], [8.886, 5.684, 6.941], [4.633, 7.772, 10.345], [1.884, 10.037, 13.069], [5.194, 6.592, 13.775], [1.88, 10.378, 6.39], [3.949, 8.512, 11.586], [10.377, 3.225, 10.92], [2.023, 6.265, 9.521], [4.791, 5.529, 7.608], [2.642, 4.3, 11.685], [5.64, 6.682, 11.086], [1.972, 9.331, 7.624], [1.638, 6.504, 6.669], [7.912, 3.579, 10.528], [10.291, 9.326, 11.701], [5.203, 5.817, 12.367], [9.27, 1.555, 6.34], [6.573, 7.714, 5.598], [1.236, 7.304, 10.48], [0.367, 1.914, 6.063], [4.869, 4.063, 5.412], [6.01, 2.102, 11.54], [4.868, 2.918, 7.746], [9.285, 6.987, 6.058], [3.149, 9.836, 8.616], [6.168, 4.525, 12.414], [9.59, 3.572, 8.385], [6.321, 9.27, 5.125], [4.45, 1.691, 11.613], [9.541, 9.507, 7.967], [1.581, 0.517, 10.56], [3.066, 2.214, 5.825], [2.109, 4.805, 10.255], [0.346, 6.641, 5.667], [8.547, 6.89, 19.435], [8.439, 10.128, 19.875], [2.982, 1.074, 20.332], [3.164, 0.704, 22.443], [5.907, 10.368, 18.019], [8.414, 9.796, 21.964], [1.435, 7.259, 19.769], [6.663, 7.39, 23.978], [0.212, 4.536, 18.352], [8.63, 5.008, 18.416], [10.197, 6.0, 20.318], [5.701, 3.255, 17.193], [10.164, 5.951, 22.454], [3.16, 4.577, 23.928], [8.418, 3.287, 23.551], [7.636, 2.681, 17.732], [4.916, 8.538, 23.548], [1.885, 3.475, 18.705], [1.416, 7.068, 22.162], [4.913, 1.822, 22.158], [4.915, 7.07, 22.16], [3.162, 9.828, 23.911], [4.068, 2.137, 17.622], [4.451, 5.726, 15.718], [9.91, 3.131, 19.699], [10.211, 0.577, 20.331], [4.596, 5.032, 17.658], [7.294, 8.476, 19.666], [10.163, 7.39, 23.977], [3.164, 5.951, 22.454], [5.824, 3.434, 19.357], [2.319, 2.495, 16.736], [1.016, 6.298, 18.072], [6.149, 1.727, 15.876], [6.663, 5.954, 22.451], [1.216, 1.863, 19.794], [10.168, 2.137, 23.971], [5.042, 7.318, 18.949], [8.414, 8.541, 23.549], [7.996, 7.383, 17.443], [8.419, 4.546, 21.971], [1.418, 1.821, 22.152], [1.41, 9.793, 21.964], [0.339, 3.701, 16.486], [6.666, 9.833, 23.92], [6.238, 4.515, 15.691], [4.92, 9.794, 21.965], [10.169, 4.58, 23.929], [7.917, 3.67, 19.72], [3.164, 2.134, 23.978], [2.062, 8.784, 18.834], [9.629, 3.672, 13.623], [4.91, 4.544, 21.972], [4.914, 3.287, 23.553], [5.347, 7.513, 16.191], [6.665, 4.58, 23.922], [10.131, 7.293, 11.54], [4.859, 5.511, 19.597], [6.176, 8.431, 17.846], [6.913, 5.664, 20.249], [8.413, 7.07, 22.16], [10.166, 0.702, 22.445], [6.664, 2.14, 23.974], [1.414, 8.537, 23.549], [6.664, 0.704, 22.446], [3.167, 7.388, 23.98], [10.164, 9.831, 23.919], [8.416, 1.821, 22.158], [9.925, 8.43, 19.44], [6.976, 0.946, 20.333], [1.417, 3.286, 23.55], [1.414, 4.542, 21.969], [0.45, 9.602, 17.745], [9.473, 5.809, 15.535], [7.981, 7.727, 13.996], [7.587, 0.736, 16.562], [8.82, 7.561, 15.651], [2.511, 1.164, 15.174], [7.277, 9.425, 15.906], [1.255, 1.11, 17.919], [1.094, 5.17, 14.838], [4.94, 1.173, 19.505], [1.473, 3.93, 12.784], [2.737, 6.581, 14.996], [8.822, 0.04, 17.956], [8.529, 3.688, 15.533], [0.224, 1.407, 12.64], [3.028, 4.085, 15.654], [3.05, 6.049, 20.314], [3.827, 9.349, 14.469], [0.607, 6.751, 13.103], [5.922, 8.6, 14.395], [3.513, 6.934, 9.456], [2.651, 7.81, 13.2]]}, "structure_after_r2SCAN": {"cell_angstrom": [10.5, 10.5, 29.0], "elements": "O O Si O O O O O O Si Si O Si Si Si O O O Si O O O Si O O O Si Si O O Si O O O Si O Si O O Si O O O O O Si O Si O Si Si O O Si Si Si O O O O O Si O O O O Si Si O O O O Hf Hf O Hf O O Hf O Hf O O Hf Hf O Hf O Hf O O O O O O Hf O O O O O Hf O Hf O O Hf Hf O O Hf O O O O O O O O O Hf O O O O Hf O O Hf Hf Hf O O Hf O Hf Hf O O O O O Hf O Y O O Nb Nb O O O Y Y O O O Y O O O O O Y O Y", "tags": "1000010001111101010001000001111010010001110111011001110010010001001010101112121211112221212222111111221111212121222121221211221211112222222211221111111111111111111111", "positions_angstrom": [[5.394, 4.044, 9.98], [2.27, 1.735, 8.21], [4.449, 5.534, 6.012], [8.019, 7.15, 5.02], [8.524, 3.012, 6.244], [9.352, 5.651, 10.413], [5.318, 6.712, 5.271], [0.569, 9.319, 8.46], [6.514, 10.289, 7.51], [2.732, 0.707, 9.39], [3.016, 0.101, 13.803], [5.686, 8.657, 9.44], [0.142, 3.028, 12.408], [0.704, 0.057, 11.762], [6.81, 8.898, 8.327], [8.776, 1.434, 15.0], [5.598, 1.404, 5.647], [8.327, 9.022, 8.967], [6.651, 0.181, 5.912], [6.735, 7.722, 7.218], [9.37, 0.597, 7.663], [4.258, 0.65, 12.869], [8.494, 4.187, 7.357], [1.124, 5.967, 8.135], [9.398, 8.479, 6.711], [2.342, 7.92, 6.989], [1.857, 1.486, 6.622], [9.375, 4.08, 9.98], [4.108, 0.978, 10.16], [10.301, 8.501, 15.33], [6.512, 3.428, 11.025], [7.057, 4.287, 8.057], [3.728, 5.414, 12.156], [2.818, 5.676, 5.918], [5.484, 4.293, 8.402], [3.587, 2.875, 11.711], [4.62, 2.615, 6.145], [8.17, 0.663, 5.475], [8.886, 5.684, 6.941], [4.707, 7.703, 10.308], [1.859, 9.967, 12.787], [5.495, 6.49, 13.54], [1.88, 10.378, 6.39], [4.248, 8.388, 11.7], [10.471, 3.267, 10.822], [1.998, 6.246, 9.57], [4.791, 5.529, 7.608], [2.762, 4.22, 11.607], [5.745, 6.53, 10.827], [1.972, 9.331, 7.624], [1.638, 6.504, 6.669], [7.976, 3.386, 10.45], [10.204, 9.32, 11.541], [5.372, 5.703, 12.162], [9.27, 1.555, 6.34], [6.573, 7.714, 5.598], [1.224, 7.146, 10.655], [0.367, 1.914, 6.063], [4.869, 4.063, 5.412], [6.077, 1.946, 11.498], [4.868, 2.918, 7.746], [9.285, 6.987, 6.058], [3.149, 9.836, 8.616], [6.321, 4.411, 12.291], [9.59, 3.572, 8.385], [6.321, 9.27, 5.125], [4.511, 1.578, 11.582], [9.541, 9.507, 7.967], [1.52, 0.547, 10.442], [3.066, 2.214, 5.825], [2.274, 4.727, 10.152], [0.346, 6.641, 5.667], [8.561, 6.683, 18.792], [8.443, 9.907, 19.31], [2.99, 0.796, 19.797], [3.174, 0.43, 21.886], [5.945, 10.159, 17.482], [8.424, 9.521, 21.407], [1.472, 7.126, 19.219], [6.673, 7.116, 23.42], [0.288, 4.39, 18.109], [8.68, 4.753, 17.821], [10.224, 5.76, 19.725], [5.657, 3.024, 16.694], [10.174, 5.677, 21.897], [3.17, 4.303, 23.371], [8.427, 3.013, 22.994], [7.592, 2.452, 17.221], [4.925, 8.264, 22.991], [1.933, 3.284, 18.367], [1.425, 6.793, 21.605], [4.922, 1.548, 21.6], [4.924, 6.796, 21.602], [3.172, 9.554, 23.354], [4.02, 1.951, 17.181], [4.505, 5.613, 15.319], [9.88, 2.89, 19.264], [10.228, 0.303, 19.767], [4.639, 4.86, 17.221], [7.343, 8.228, 19.161], [10.172, 7.116, 23.42], [3.174, 5.676, 21.897], [5.822, 3.194, 18.861], [2.274, 2.434, 16.359], [1.109, 6.108, 17.514], [6.043, 1.453, 15.4], [6.673, 5.68, 21.894], [1.227, 1.634, 19.338], [10.178, 1.863, 23.414], [5.061, 7.121, 18.553], [8.424, 8.267, 22.992], [7.944, 7.272, 16.854], [8.429, 4.272, 21.414], [1.428, 1.547, 21.595], [1.419, 9.519, 21.407], [0.347, 3.606, 16.204], [6.676, 9.559, 23.363], [6.25, 4.334, 15.288], [4.929, 9.52, 21.408], [10.179, 4.305, 23.371], [7.906, 3.449, 19.19], [3.174, 1.86, 23.42], [2.113, 8.633, 18.292], [9.708, 3.72, 13.482], [4.92, 4.269, 21.415], [4.923, 3.012, 22.995], [5.226, 7.46, 15.775], [6.674, 4.306, 23.365], [9.82, 7.279, 11.633], [4.876, 5.294, 19.134], [6.134, 8.217, 17.395], [6.976, 5.418, 19.675], [8.422, 6.796, 21.603], [10.176, 0.428, 21.887], [6.674, 1.866, 23.416], [1.424, 8.263, 22.992], [6.674, 0.43, 21.888], [3.176, 7.113, 23.423], [10.173, 9.557, 23.362], [8.425, 1.547, 21.6], [9.969, 8.188, 18.852], [6.996, 0.709, 19.782], [1.427, 3.012, 22.993], [1.424, 4.268, 21.412], [0.486, 9.47, 17.225], [9.368, 5.806, 15.19], [8.323, 7.585, 13.137], [7.573, 0.542, 15.974], [8.807, 7.557, 15.012], [2.389, 1.159, 14.791], [7.34, 9.24, 15.141], [1.222, 0.969, 17.44], [1.073, 5.211, 14.726], [4.942, 0.956, 18.989], [1.551, 3.941, 12.672], [2.82, 6.496, 14.562], [8.792, -0.198, 17.373], [8.582, 3.673, 15.381], [0.215, 1.408, 12.521], [3.033, 4.021, 15.333], [3.036, 5.839, 19.771], [3.583, 9.212, 14.363], [0.454, 6.735, 13.086], [5.613, 8.62, 13.894], [3.469, 7.006, 9.482], [2.443, 7.711, 12.854]]}, "run_times": ["melt and quench of 2 cells with the learned potential PET-MAD, 64 runs (166 atoms): 2,129 to 5,341 s each on 4 vCPUs (AMD EPYC, Intel Xeon).", "r²SCAN relaxation, 128 runs (166 atoms): 112 to 781 s each on 16 vCPUs (AMD EPYC, Intel Xeon).", "HSE06 single point, 4 runs (166 atoms): 390 to 720 s each on 16 vCPUs (AMD EPYC, Intel Xeon)."]}